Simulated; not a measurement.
{"formula": "VCr3Al2", "space_group": "P4mm", "property": "Bader charges", "method": {"name": "r²SCAN, with Bader's analysis of the density", "program": "our DFT code", "known_error": "In our tests on over 100 crystals, our DFT code's and VASP's mean charges of an element differed by 0.01 e in the median, and by about 0.3 e at most, in perchlorates, where our DFT code's match a calculation with all the electrons."}, "notes": ["Sites are numbered by element in the order of the structure's list, and are given only where an element's atoms differ by 0.05 e or more.", "A Bader charge is not an oxidation state: in a salt it's usually smaller, and in an alloy it also counts how the atoms share the space.", "Our own script averages the atoms' charges, and gives any maximum of the density on a bond between two like atoms of a non-metal or metalloid to those atoms.", "Electrons between the atoms, as in an electride, count as an atom's unless the density has a maximum there.", "The remaining notes are on the crystal's structure and ground state.", "r²SCAN puts the magnetic metals Cr, Fe and Co too low in energy beside many of their compounds, so one that has been made can seem unstable, most of all where that element is among its competing phases.", "r²SCAN can give a metal moments that are too large, or that the real one lacks, and can choose the wrong order."], "values": {"mean_charges_e": {"V": 0.32, "Cr": -0.3, "Al": 0.29}, "charges_of_unlike_sites_e": {"Cr1": -0.19, "Cr2": -0.21, "Cr3": -0.49, "Al1": 0.41, "Al2": 0.16}, "mean_basin_volumes_Å3": {"V": 12.4, "Cr": 14.5, "Al": 13.0}}, "structure": {"cell": {"a": 3.047, "c": 8.826}, "sites": [["V", "1a", 0, 0, 0], ["Cr", "1a", 0, 0, 0.3601], ["Cr", "1b", 0.5, 0.5, 0.5052], ["Cr", "1b", 0.5, 0.5, 0.8598], ["Al", "1a", 0, 0, 0.6863], ["Al", "1b", 0.5, 0.5, 0.1796]], "relaxed_in": "r²SCAN", "starting_structure": "a guess, made by putting other elements into another crystal's structure, and relaxing or resizing it with learned potentials"}, "ground_state": {"method": "r²SCAN", "program": "our DFT code", "energy_above_hull_meV_per_atom": 36, "magnetic_order": "ferrimagnetic"}, "run_times": {"this_property": ["Our DFT code, r²SCAN single point with Bader charges (6 atoms, 1,024 k-points, spin-polarised): 78 s on 4 vCPUs (AMD EPYC)."]}}